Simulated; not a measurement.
{"formula": "La5Zn2Sn", "space_group": "I4/mcm", "property": "phonon-limited electrical resistivity", "method": {"name": "An attempt at harmonic phonons and their coupling to each spin's electrons by linear response in PBEsol, without spin–orbit coupling", "program": "dft", "known_error": "It leaves out magnons and disorder of the spins, and in our tests it gave 0.24 to 0.79 times the measured resistivities of seven magnets that are ordered at 300 K, and Fe's current a polarisation of 21%, against 77% measured in a film (arXiv:2412.20531)."}, "notes": ["It's in PBEsol since we don't run r²SCAN's linear response on magnets.", "The remaining notes are on the crystal's structure and ground state.", "r²SCAN can give a metal moments that are too large, or that the real one lacks, and can choose the wrong order."], "caution": "The crystal's structure or ground state is in some doubt; see the notes after the results.", "values": {"resistivity_300K_microohm_cm": null}, "structure": {"cell": {"a": 8.634, "c": 13.303}, "sites": [["La", "4c", 0, 0, 0], ["La", "16l", 0.1572, 0.6572, 0.3548], ["Zn", "8h", 0.1377, 0.6377, 0], ["Sn", "4a", 0, 0, 0.25]], "relaxed_in": "r²SCAN", "starting_structure": "a measured one from the Crystallography Open Database"}, "ground_state": {"method": "r²SCAN", "program": "dft", "energy_above_hull_meV_per_atom": 11, "magnetic_order": "ferromagnetic"}, "notes_on_the_results": {"notes": ["No value is given. PBEsol loses its moments, so the response would be of another state than the ground state's. Either state may be the real one.", "The remaining notes are on the crystal's structure and ground state.", "Its cell's c ends 7% shorter than in the measured structure from which it began, which is beyond the usual error."]}, "run_times": {"this_property": ["PBEsol single point, 2 runs (16 atoms): 29 s (3×3×3 k-mesh, spin-polarised) and 44 s (200 k-points) on 4 vCPUs (Intel Xeon).", "PBEsol single point (16 atoms, 200 k-points, spin-polarised): 12 s on 16 vCPUs (AMD EPYC).", "PBEsol relaxation (16 atoms, 75 k-points, 5 steps): 6 s on 16 vCPUs (AMD EPYC).", "Together these used 9.7 vCPU-minutes."]}}